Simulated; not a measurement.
{"formula": "GeVF4", "space_group": "Pmn2_1", "property": "magnetocrystalline anisotropy and orbital moments", "method": {"name": "r²SCAN with spin–orbit coupling, in the projected form, by second variation, without the spins' canting", "program": "dft", "known_error": "On insulators with first-row d³ or high-spin d⁵ ions in our tests, it missed the measured anisotropy by up to 0.35 meV per magnetic atom. On eight of those in the DFT code, second variation missed by up to 0.13 meV, which was half of that crystal's measured value, and gave the wrong sign for one with a tiny anisotropy. r²SCAN has no unique form for spins that can tilt. On 60 random magnets with small cells, in the DFT code but with older PAW data and coarser k-meshes, the spin–orbit part in its multicollinear form, which we trust less, differed from the projected form's by a median of 21%, and had the other sign for 6."}, "notes": ["These values belong to the calculated collinear order, which may well not be the real one, and another order would have others.", "The anisotropy is for 0 K, and includes the dipolar energy. We haven't tested the orbital moments against measurements.", "The remaining notes are on the crystal's structure and ground state.", "In our tests on five chlorides and bromides, the gap in r²SCAN with a U was up to 1.5 eV too narrow. We have tested no fluoride, whose gap may be several eV too narrow.", "r²SCAN+U can choose the wrong magnetic order, or give one to a crystal that really has none."], "caution": "Some of these results are doubtful; see the notes after them.", "structure": {"cell": {"a": 5.488, "b": 5.584, "c": 5.404}, "sites": [["Ge", "2a", 0, 0.0767, 0], ["V", "2a", 0, 0.5339, 0.429], ["F", "2a", 0, 0.2733, 0.6849], ["F", "2a", 0, 0.8921, 0.3324], ["F", "4b", 0.222, 0.3295, 0.1632]], "relaxed_in": "r²SCAN+U (U = 1 eV on V)", "starting_structure": "a calculated one from the Alexandria database"}, "values": {"anisotropy_constant_MJ_per_m3": 0.014, "anisotropy_energy_meV_per_magnetic_atom": 0.0074, "easy_axis": "a", "hard_axis": "b", "direction_is_clear_of_the_known_error": false, "spin_magnetisation_T": 0.42, "orbital_moments_μB": {"spins along a": {"V": -0.029}, "spins along c": {"V": -0.03}}}, "ground_state": {"method": "r²SCAN+U", "program": "dft", "energy_above_hull_meV_per_atom": 236, "magnetic_order": "ferromagnetic", "kind_of_order_is_decided_in_this_method": false}, "notes_on_the_results": {"notes": ["Spin–orbit coupling is added to the collinear state by second variation. In r²SCAN the spin moments within atomic spheres are V 2.20 μB. This calculation leaves out the U, so its moments and gap differ from the ground state's. Without spin–orbit coupling, and on a rough k-mesh, the gap is about 1.7 eV.", "The easiest direction comes out as a. Spins along c cost 0.0074 meV per magnetic atom more, and along b, the hardest, 0.0395. The barrier between the first two is K = 0.0143 MJ/m³, to within about 0.0012 from the k-points and their smearing. K is less than semilocal functionals usually miss by in an insulator, so which direction is easier isn't settled.", "In meV per magnetic atom, the energy along c less that along a is made of +0.0086 from spin–orbit coupling in second variation and −0.0011 from the dipolar fields between the atoms (without a sample's shape). Half the change in each element's spin–orbit energy is Ge −0.0024, V +0.0103, F +0.0007. That splits what two elements cause together equally between them, and would add up to the first part if second order were exact.", "Orbital moments are means over a site's atoms, projected on orthogonalised (Löwdin) atomic orbitals, in second variation, and positive where parallel to the atom's spin.", "The anisotropy field 2|K|/M would be 0.085 T and the hardness 0.32, but no field, magnetic hardness or energy product is given as a value, since K's sign isn't settled.", "The dipolar part is summed over the spin density of the run without spin–orbit coupling. It leaves out each atom's field on itself, taking an atom to be all the points that lie nearest to it. With touching spheres as the atoms, it would be +0.0038 meV per magnetic atom, in place of −0.0011.", "In its projected form, r²SCAN sees the spin density only along the direction that is being tested, so a tilt of the spins away from that direction has no exchange field. Symmetry lets the spins cant when they lie along some of these directions. The projected form leaves out the energy of that canting, which can exceed the whole anisotropy, and reverse its sign. Second variation in the multicollinear form, which includes canting but can also give an ion a false anisotropy, above all one of spin ½, would make the whole energy along c less that along a +0.0142 meV per magnetic atom, in place of +0.0074.", "The finest k-mesh has 432 points, with a smearing of 0.05 eV. The directions are compared by their free energies at that smearing. The PAW data and the cutoff, of 627 eV, are the defaults of the DFT code.", "The remaining notes are on the crystal's structure and ground state.", "The magnetic order is undecided, since the lowest states are too close to rank with confidence.", "The gap depends on the order: in r²SCAN+U and on the same k-points, another state, with opposed spins and no net moment, has a gap that is 0.13 eV wider."]}, "run_times": {"this_property": ["r²SCAN single point (12 atoms, 54 k-points, spin-polarised): 15 s on 4 vCPUs (Intel Xeon).", "NumPy and SciPy, dipolar sum over the spin density: 6 s on 4 vCPUs (Intel Xeon).", "r²SCAN single point with force-theorem magnetic anisotropy, continued from the converged state, 2 runs (12 atoms, 54 k-points, 432-point k-mesh for the non-self-consistent bands, spin-polarised): 91 s to 2.2 min each on 4 vCPUs (Intel Xeon).", "Together these used 16 vCPU-minutes."]}}